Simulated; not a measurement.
{"material": "Si₀.₃₇₅Ge₀.₆₂₅/Si₀.₉₀₆₂₅Sn₀.₀₉₃₇₅ on Si₀.₇₅Ge₀.₂₅(001)", "family": "junctions of silicon, germanium and tin", "design": {"substrate": "Si0.75Ge0.25", "face": "001", "first": "Si0.375Ge0.625", "second": "Si0.90625Sn0.09375"}, "junction": "Si₀.₃₇₅Ge₀.₆₂₅/Si₀.₉₀₆₂₅Sn₀.₀₉₃₇₅ on Si₀.₇₅Ge₀.₂₅(001)", "substrate": "Si0.75Ge0.25", "face": "001", "method": "VASP. Each layer is strained to the substrate's lattice and relaxed in r²SCAN+rVV10. Its band edges are HSE06's, plus the shift that spin–orbit coupling gives the valence edge in r²SCAN. A superlattice of the two, relaxed in r²SCAN, lines them up. An alloy's conduction edge is the centre of its lowest unfolded valley. Its valence edge comes from the centre of its cell's three top levels, split again by the standard three-band formula, with its parents' calculated splitting under this strain and the cell's own strength of spin–orbit coupling.", "check_against_measurements": {"summary": "Against 19 measured junctions on (001), the barrier for holes missed by 0.10 eV on average, which passed narrowly. Most were measured by only one laboratory each, 17 have pure silicon as one side, and only three differ in tin, by up to 10%. The four barriers for electrons all join silicon to alloys with at most 35% germanium, so those in germanium-rich or tin alloys are unchecked, as are junctions of germanium with its tin alloys, the (110) face and the gaps.", "properties": {"barrier for holes": {"bar": "met", "least_change_taken_as_resolved": "0.2 eV"}, "barrier for electrons": {"bar": "missed, with only four measured junctions against the six needed, though those were 0.05 eV off on average", "least_change_taken_as_resolved": "0.2 eV"}}}, "limits": "The atoms are at rest and the interfaces abrupt. Each layer is taken as coherent and uniform, whether or not it could be grown so. This method's gaps are mostly too small, by up to about 0.3 eV in cubic III–V compounds, 0.5 in cubic II–VI ones and 0.9 in ZnO, so it can close a narrow gap that is really open. Against the centre of the top levels in cells of 256 atoms, in r²SCAN without spin–orbit coupling, an alloy's valence edge was mostly within 0.04 eV, but up to 0.12 too low in alloys of very unlike anions, whose highest, partly localised level lay up to 0.18 above it. The small cell also mixes the valleys, so the conduction edge can lie 0.3 eV above the cell's lowest level, and is then uncertain by about 0.1.", "definition": "A barrier is the step in energy that a carrier meets in passing from the first layer into the second, as the mean of the superlattice's two interfaces. For electrons it is the second layer's conduction edge less the first's, and for holes the first layer's valence edge less the second's.", "barriers_eV": {"HSE06": {"electrons": -0.26, "holes": 0.254}, "HSE06 with spin–orbit coupling": {"electrons": -0.26, "holes": 0.264}}, "alignment_as_calculated": "of type II, with electrons in the second layer and holes in the first, whose edges lie 0.55 eV apart", "first_layer": {"material": "Si0.375Ge0.625", "cell": "one special quasirandom structure of 32 atoms", "unstrained_a_by_Vegards_law_A": 5.568, "mean_strain_in_plane_percent": -1.47, "strain_along_growth_axis_percent": 0.82, "mean_tensile_stress_in_plane_GPa": -2.2, "mean_bond_lengths_A": {"Ge–Ge": 2.424, "Si–Ge": 2.383, "Si–Si": 2.351}, "band_gap_eV": {"HSE06": 0.883, "HSE06 with spin–orbit coupling": 0.814}, "HSE06_valleys_above_conduction_edge_eV": {"Δ": [0.0, 0.0, 0.18], "X": [0.13, 0.12, 0.27], "L": [0.41, 0.38, 0.41, 0.42], "Γ": [1.35]}, "splitting_of_top_two_valence_bands_from_its_parents_under_this_strain_eV": 0.09, "small_cells_own_highest_level_above_the_valence_edge_eV": -0.001, "structure_before_relaxing": {"cell_A": [[7.758, 0.0, 0.0], [0.0, 7.758, 0.0], [0.0, 0.0, 11.292]], "symbols": ["Si", "Ge", "Ge", "Ge", "Ge", "Ge", "Si", "Ge", "Si", "Ge", "Si", "Ge", "Ge", "Ge", "Ge", "Ge", "Si", "Si", "Si", "Ge", "Ge", "Ge", "Ge", "Si", "Si", "Ge", "Ge", "Si", "Ge", "Si", "Ge", "Si"], "positions_A": [[0.0, 0.0, 0.706], [1.94, 0.0, 2.117], [1.94, 1.94, 3.529], [0.0, 1.94, 4.94], [0.0, 0.0, 6.352], [1.94, 0.0, 7.764], [1.94, 1.94, 9.175], [0.0, 1.94, 10.587], [0.0, 3.879, 0.706], [1.94, 3.879, 2.117], [1.94, 5.819, 3.529], [0.0, 5.819, 4.94], [0.0, 3.879, 6.352], [1.94, 3.879, 7.764], [1.94, 5.819, 9.175], [0.0, 5.819, 10.587], [3.879, 0.0, 0.706], [5.819, 0.0, 2.117], [5.819, 1.94, 3.529], [3.879, 1.94, 4.94], [3.879, 0.0, 6.352], [5.819, 0.0, 7.764], [5.819, 1.94, 9.175], [3.879, 1.94, 10.587], [3.879, 3.879, 0.706], [5.819, 3.879, 2.117], [5.819, 5.819, 3.529], [3.879, 5.819, 4.94], [3.879, 3.879, 6.352], [5.819, 3.879, 7.764], [5.819, 5.819, 9.175], [3.879, 5.819, 10.587]]}, "structure_after_relaxing": {"cell_A": [[7.758, 0.0, 0.0], [0.0, 7.758, 0.0], [0.0, 0.0, 11.227]], "symbols": ["Si", "Ge", "Ge", "Ge", "Ge", "Ge", "Si", "Ge", "Si", "Ge", "Si", "Ge", "Ge", "Ge", "Ge", "Ge", "Si", "Si", "Si", "Ge", "Ge", "Ge", "Ge", "Si", "Si", "Ge", "Ge", "Si", "Ge", "Si", "Ge", "Si"], "positions_A": [[-0.025, 0.002, 0.729], [1.95, -0.031, 2.078], [1.943, 1.944, 3.484], [-0.035, 1.941, 4.878], [0.005, 0.003, 6.32], [1.952, 0.028, 7.754], [1.969, 1.937, 9.169], [0.022, 1.939, 10.553], [0.003, 3.879, 0.713], [1.951, 3.911, 2.075], [1.968, 5.814, 3.505], [0.023, 5.816, 4.884], [-0.026, 3.876, 6.339], [1.951, 3.853, 7.754], [1.966, 5.823, 9.174], [-0.012, 5.82, 10.576], [3.904, 0.004, 0.683], [5.808, 0.023, 2.073], [5.814, 1.915, 3.456], [3.913, 1.941, 4.877], [3.874, -0.024, 6.285], [5.807, -0.008, 7.73], [5.788, 1.966, 9.139], [3.859, 1.94, 10.552], [3.877, 3.876, 0.666], [5.808, 3.853, 2.071], [5.79, 5.843, 3.479], [3.858, 5.816, 4.883], [3.905, 3.902, 6.305], [5.807, 3.886, 7.73], [5.792, 5.792, 9.145], [3.891, 5.82, 10.574]]}}, "second_layer": {"material": "Si0.90625Sn0.09375", "cell": "one special quasirandom structure of 32 atoms", "unstrained_a_by_Vegards_law_A": 5.535, "mean_strain_in_plane_percent": -0.89, "strain_along_growth_axis_percent": 0.58, "mean_tensile_stress_in_plane_GPa": -1.4, "mean_bond_lengths_A": {"Si–Si": 2.36, "Si–Sn": 2.518, "Sn–Sn": 2.683}, "band_gap_eV": {"HSE06": 0.877, "HSE06 with spin–orbit coupling": 0.818}, "HSE06_valleys_above_conduction_edge_eV": {"Δ": [0.0, 0.0, 0.06], "X": [0.07, 0.11, 0.12], "L": [0.89, 0.92, 0.92, 0.92], "Γ": [1.92]}, "splitting_of_top_two_valence_bands_from_its_parents_under_this_strain_eV": 0.061, "small_cells_own_highest_level_above_the_valence_edge_eV": 0.074, "structure_before_relaxing": {"cell_A": [[7.758, 0.0, 0.0], [0.0, 7.758, 0.0], [0.0, 0.0, 11.163]], "symbols": ["Si", "Si", "Si", "Si", "Si", "Si", "Si", "Si", "Si", "Si", "Si", "Si", "Si", "Si", "Si", "Si", "Si", "Si", "Si", "Si", "Si", "Si", "Sn", "Si", "Si", "Si", "Si", "Si", "Si", "Sn", "Si", "Sn"], "positions_A": [[0.0, 0.0, 0.698], [1.94, 0.0, 2.093], [1.94, 1.94, 3.488], [0.0, 1.94, 4.884], [0.0, 0.0, 6.279], [1.94, 0.0, 7.675], [1.94, 1.94, 9.07], [0.0, 1.94, 10.465], [0.0, 3.879, 0.698], [1.94, 3.879, 2.093], [1.94, 5.819, 3.488], [0.0, 5.819, 4.884], [0.0, 3.879, 6.279], [1.94, 3.879, 7.675], [1.94, 5.819, 9.07], [0.0, 5.819, 10.465], [3.879, 0.0, 0.698], [5.819, 0.0, 2.093], [5.819, 1.94, 3.488], [3.879, 1.94, 4.884], [3.879, 0.0, 6.279], [5.819, 0.0, 7.675], [5.819, 1.94, 9.07], [3.879, 1.94, 10.465], [3.879, 3.879, 0.698], [5.819, 3.879, 2.093], [5.819, 5.819, 3.488], [3.879, 5.819, 4.884], [3.879, 3.879, 6.279], [5.819, 3.879, 7.675], [5.819, 5.819, 9.07], [3.879, 5.819, 10.465]]}, "structure_after_relaxing": {"cell_A": [[7.758, 0.0, 0.0], [0.0, 7.758, 0.0], [0.0, 0.0, 11.134]], "symbols": ["Si", "Si", "Si", "Si", "Si", "Si", "Si", "Si", "Si", "Si", "Si", "Si", "Si", "Si", "Si", "Si", "Si", "Si", "Si", "Si", "Si", "Si", "Sn", "Si", "Si", "Si", "Si", "Si", "Si", "Sn", "Si", "Sn"], "positions_A": [[0.042, -0.011, 0.745], [1.921, -0.005, 2.143], [1.921, 1.918, 3.475], [0.021, 1.916, 4.836], [0.025, 0.002, 6.209], [1.921, 0.015, 7.63], [1.932, 1.936, 9.056], [0.132, 1.932, 10.566], [0.021, 3.903, 0.724], [1.919, 3.884, 2.145], [1.937, 5.837, 3.46], [0.035, 5.833, 4.821], [0.134, 3.868, 6.109], [1.916, 3.857, 7.621], [1.831, 5.816, 8.937], [0.034, 5.844, 10.454], [3.844, 0.088, 0.85], [5.84, 0.018, 2.119], [5.838, 1.939, 3.504], [3.858, 1.916, 4.84], [3.858, -0.022, 6.236], [5.841, -0.074, 7.527], [5.806, 1.834, 9.165], [3.731, 1.928, 10.58], [3.858, 3.796, 0.828], [5.838, 3.86, 2.117], [5.818, 5.817, 3.48], [3.841, 5.831, 4.821], [3.739, 3.886, 6.137], [5.833, 3.959, 7.527], [5.949, 5.942, 9.035], [3.866, 5.837, 10.451]]}}, "superlattice_before_relaxing": {"cell_A": [[7.758, 0.0, 0.0], [0.0, 7.758, 0.0], [0.0, 0.0, 33.542]], "symbols": ["Si", "Ge", "Ge", "Ge", "Ge", "Ge", "Si", "Ge", "Si", "Ge", "Si", "Ge", "Ge", "Ge", "Ge", "Ge", "Si", "Si", "Si", "Ge", "Ge", "Ge", "Ge", "Si", "Si", "Ge", "Ge", "Si", "Ge", "Si", "Ge", "Si", "Si", "Ge", "Ge", "Ge", "Si", "Ge", "Si", "Ge", "Si", "Si", "Si", "Ge", "Si", "Ge", "Ge", "Si", "Si", "Si", "Si", "Si", "Si", "Si", "Si", "Si", "Si", "Si", "Si", "Si", "Si", "Si", "Si", "Si", "Si", "Si", "Si", "Si", "Si", "Si", "Sn", "Si", "Si", "Si", "Si", "Si", "Si", "Sn", "Si", "Sn", "Si", "Si", "Si", "Si", "Si", "Si", "Si", "Si", "Si", "Si", "Si", "Si", "Si", "Si", "Si", "Si"], "positions_A": [[7.734, 0.002, 0.729], [1.95, 7.728, 2.078], [1.943, 1.944, 3.484], [7.723, 1.941, 4.878], [0.005, 0.003, 6.32], [1.952, 0.028, 7.754], [1.969, 1.937, 9.169], [0.022, 1.939, 10.553], [0.003, 3.879, 0.713], [1.951, 3.911, 2.075], [1.968, 5.814, 3.505], [0.023, 5.816, 4.884], [7.733, 3.876, 6.339], [1.951, 3.853, 7.754], [1.966, 5.823, 9.174], [7.746, 5.82, 10.576], [3.904, 0.004, 0.683], [5.808, 0.023, 2.073], [5.814, 1.915, 3.456], [3.913, 1.941, 4.877], [3.874, 7.735, 6.285], [5.807, 7.751, 7.73], [5.788, 1.966, 9.139], [3.859, 1.94, 10.552], [3.877, 3.876, 0.666], [5.808, 3.853, 2.071], [5.79, 5.843, 3.479], [3.858, 5.816, 4.883], [3.905, 3.902, 6.305], [5.807, 3.886, 7.73], [5.792, 5.792, 9.145], [3.891, 5.82, 10.574], [7.734, 0.002, 11.956], [1.95, 7.728, 13.305], [1.943, 1.944, 14.711], [7.723, 1.941, 16.105], [0.003, 3.879, 11.94], [1.951, 3.911, 13.303], [1.968, 5.814, 14.732], [0.023, 5.816, 16.111], [3.904, 0.004, 11.91], [5.808, 0.023, 13.3], [5.814, 1.915, 14.684], [3.913, 1.941, 16.104], [3.877, 3.876, 11.893], [5.808, 3.853, 13.298], [5.79, 5.843, 14.706], [3.858, 5.816, 16.11], [0.042, 7.747, 17.586], [1.921, 7.754, 18.983], [1.921, 1.918, 20.316], [0.021, 1.916, 21.677], [0.025, 0.002, 23.049], [1.921, 0.015, 24.471], [1.932, 1.936, 25.896], [0.132, 1.932, 27.406], [0.021, 3.903, 17.564], [1.919, 3.884, 18.986], [1.937, 5.837, 20.301], [0.035, 5.833, 21.662], [0.134, 3.868, 22.95], [1.916, 3.857, 24.462], [1.831, 5.816, 25.778], [0.034, 5.844, 27.295], [3.844, 0.088, 17.691], [5.84, 0.018, 18.959], [5.838, 1.939, 20.345], [3.858, 1.916, 21.681], [3.858, 7.737, 23.077], [5.841, 7.684, 24.367], [5.806, 1.834, 26.006], [3.731, 1.928, 27.421], [3.858, 3.796, 17.669], [5.838, 3.86, 18.958], [5.818, 5.817, 20.321], [3.841, 5.831, 21.662], [3.739, 3.886, 22.978], [5.833, 3.959, 24.368], [5.949, 5.942, 25.876], [3.866, 5.837, 27.292], [0.042, 7.747, 28.72], [1.921, 7.754, 30.118], [1.921, 1.918, 31.45], [0.021, 1.916, 32.811], [0.021, 3.903, 28.699], [1.919, 3.884, 30.12], [1.937, 5.837, 31.435], [0.035, 5.833, 32.796], [3.844, 0.088, 28.825], [5.84, 0.018, 30.094], [5.838, 1.939, 31.479], [3.858, 1.916, 32.815], [3.858, 3.796, 28.803], [5.838, 3.86, 30.092], [5.818, 5.817, 31.455], [3.841, 5.831, 32.796]]}, "superlattice_after_relaxing": {"cell_A": [[7.758, 0.0, 0.0], [0.0, 7.758, 0.0], [0.0, 0.0, 33.542]], "symbols": ["Si", "Ge", "Ge", "Ge", "Ge", "Ge", "Si", "Ge", "Si", "Ge", "Si", "Ge", "Ge", "Ge", "Ge", "Ge", "Si", "Si", "Si", "Ge", "Ge", "Ge", "Ge", "Si", "Si", "Ge", "Ge", "Si", "Ge", "Si", "Ge", "Si", "Si", "Ge", "Ge", "Ge", "Si", "Ge", "Si", "Ge", "Si", "Si", "Si", "Ge", "Si", "Ge", "Ge", "Si", "Si", "Si", "Si", "Si", "Si", "Si", "Si", "Si", "Si", "Si", "Si", "Si", "Si", "Si", "Si", "Si", "Si", "Si", "Si", "Si", "Si", "Si", "Sn", "Si", "Si", "Si", "Si", "Si", "Si", "Sn", "Si", "Sn", "Si", "Si", "Si", "Si", "Si", "Si", "Si", "Si", "Si", "Si", "Si", "Si", "Si", "Si", "Si", "Si"], "positions_A": [[7.727, -0.011, 0.666], [1.948, 7.724, 2.03], [1.938, 1.949, 3.439], [7.725, 1.942, 4.859], [0.007, 0.004, 6.315], [1.953, 0.029, 7.761], [1.969, 1.936, 9.186], [0.023, 1.938, 10.582], [-0.014, 3.898, 0.647], [1.948, 3.92, 2.016], [1.969, 5.814, 3.472], [0.027, 5.817, 4.869], [7.733, 3.875, 6.334], [1.951, 3.851, 7.761], [1.966, 5.823, 9.192], [7.746, 5.818, 10.607], [3.911, 0.006, 0.637], [5.811, 0.02, 2.038], [5.818, 1.916, 3.426], [3.91, 1.942, 4.849], [3.871, 7.738, 6.276], [5.805, 7.751, 7.733], [5.787, 1.966, 9.156], [3.857, 1.939, 10.58], [3.894, 3.882, 0.618], [5.811, 3.863, 2.044], [5.788, 5.848, 3.463], [3.854, 5.817, 4.868], [3.903, 3.901, 6.296], [5.805, 3.886, 7.734], [5.79, 5.79, 9.162], [3.889, 5.817, 10.603], [7.733, 0.001, 11.997], [1.951, 7.726, 13.357], [1.944, 1.935, 14.784], [7.713, 1.935, 16.185], [0.007, 3.876, 11.982], [1.951, 3.907, 13.366], [1.967, 5.818, 14.801], [0.011, 5.815, 16.186], [3.903, 0.003, 11.948], [5.806, 0.023, 13.349], [5.811, 1.916, 14.741], [3.923, 1.935, 16.193], [3.871, 3.874, 11.933], [5.806, 3.847, 13.34], [5.789, 5.836, 14.754], [3.869, 5.815, 16.184], [-0.02, 7.755, 17.585], [1.948, 7.76, 18.874], [1.96, 1.905, 20.255], [0.028, 1.91, 21.605], [0.032, 0.01, 23.018], [1.918, 0.02, 24.459], [1.932, 1.936, 25.89], [0.142, 1.931, 27.41], [-0.014, 3.874, 17.595], [1.948, 3.868, 18.919], [1.94, 5.843, 20.229], [0.056, 5.833, 21.638], [0.144, 3.854, 22.912], [1.912, 3.851, 24.448], [1.828, 5.816, 25.763], [0.041, 5.849, 27.291], [3.899, -0.032, 17.56], [5.81, -0.021, 18.96], [5.802, 1.934, 20.307], [3.854, 1.911, 21.674], [3.854, 7.734, 23.068], [5.847, 7.687, 24.351], [5.807, 1.833, 26.009], [3.722, 1.926, 27.427], [3.892, 3.902, 17.57], [5.811, 3.889, 18.96], [5.818, 5.813, 20.346], [3.822, 5.833, 21.644], [3.733, 3.887, 22.965], [5.84, 3.956, 24.349], [5.953, 5.944, 25.867], [3.862, 5.842, 27.29], [0.06, 7.747, 28.733], [1.914, 7.751, 30.187], [1.907, 1.95, 31.501], [-0.005, 1.943, 32.875], [0.03, 3.909, 28.696], [1.914, 3.897, 30.144], [1.936, 5.817, 31.52], [-0.03, 5.824, 32.828], [3.825, 0.09, 28.847], [5.845, 0.029, 30.078], [5.854, 1.944, 31.472], [3.886, 1.943, 32.809], [3.85, 3.798, 28.808], [5.844, 3.859, 30.076], [5.821, 5.823, 31.416], [3.908, 5.824, 32.82]]}, "run_times": ["r²SCAN+rVV10 relaxation of a strained layer in VASP, 2 runs (32 atoms): 1,372 to 1,881 s each on 16 vCPUs (AMD EPYC).", "r²SCAN and HSE06 levels of a strained layer in VASP, 2 runs (32 atoms): 494 to 1,753 s each on 16 vCPUs (AMD EPYC, Intel Xeon).", "r²SCAN levels of a strained layer, without and with spin–orbit coupling, in VASP, 2 runs (32 atoms): 204 to 720 s each on 16 vCPUs (AMD EPYC).", "r²SCAN relaxation of the superlattice in VASP (96 atoms): 597 s on 60 vCPUs (Intel Xeon)."]}